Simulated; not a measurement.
{"formula": "CsRbAgBi", "space_group": "Ama2", "property": "refractive index and optical absorption", "method": {"name": "r²SCAN with spin–orbit coupling, by independent particles, with the shift that would give HSE06's gap without the coupling, and without excitons, local fields or phonons", "program": "dft", "known_error": "In our tests it missed 15 measured gaps of compounds of Tl, Pb or Bi by 0.4 eV on average, mostly too low, and eight refractive indices were 4% too high."}, "notes": ["Each transition is smeared by 0.1 eV, which limits how well an onset is placed.", "The remaining notes are on the crystal's structure and ground state.", "The gap in r²SCAN+rVV10 is typically 20 to 30% too narrow, by our tests.", "With spin–orbit coupling a gap in r²SCAN+rVV10 is usually too narrow, so it needn't be nearer the real one than the gap without."], "caution": "Some of these results are doubtful; see the notes after them.", "structure": {"cell": {"a": 6.735, "b": 8.498, "c": 11.374}, "sites": [["Cs", "4b", 0.25, 0.1574, 0], ["Rb", "4b", 0.25, 0.1587, 0.3379], ["Ag", "4a", 0, 0, 0.6764], ["Bi", "4b", 0.25, 0.2582, 0.6675]], "relaxed_in": "r²SCAN+rVV10", "starting_structure": "a calculated one from the Open Quantum Materials Database"}, "values": {"refractive_index_at_long_wavelengths": 2.79, "electronic_permittivity": 7.81, "refractive_index_at_589_nm": 3.63, "refractive_index_at_589_nm_by_polarisation": {"along a": 3.77, "along b": 4.19, "along c": 2.79}, "birefringence_at_long_wavelengths": 0.499, "birefringence_at_589_nm": 1.398, "abbe_number": null, "onset_of_direct_absorption_at_1_per_μm_eV": 1.54, "onset_above_band_gap_eV": 0.45, "onset_of_direct_absorption_at_10_per_μm_eV": 1.83, "direct_absorption_at_589_nm_per_μm": 26, "efficiency_of_an_ideal_solar_cell_0.5_μm_thick_by_direct_absorption_percent": 21.0}, "ground_state": {"method": "r²SCAN+rVV10", "program": "dft", "energy_above_hull_meV_per_atom": 10, "magnetic_order": "none"}, "notes_on_the_results": {"notes": ["Every transition is moved up by 0.17 eV, which without the coupling would make the least direct gap 1.40 eV, as in HSE06. The coupling narrows r²SCAN's least direct gap by 0.06 eV, to 1.17 eV, which the shift makes 1.34 eV. It narrows r²SCAN's band gap by 0.27 eV, and the same change turns the 1.37 eV in HSE06 into 1.09 eV.", "The absorption at 589 nm is rough: near that height above the edge, a sum on this k-mesh without the coupling is up to 40% off the converged absorption. The absorption that is given below without the coupling is the converged one.", "The polarisations' onsets lie close together: their spread, from where one reaches 1 per μm to where all do, is 0.07 eV.", "Up to 8 eV, the mean ε₂, smoothed by 0.1 eV, has peaks of 12 at 2.5 eV and 6.6 at 4.3 eV.", "Light of 589 nm lies above the direct gap, so the index there is the real part of a complex one, which we haven't tested and which can change fast with the wavelength. The mean index doesn't rise from 656 nm to 486, where it is 3.98 and 3.03, so it has no Abbe number.", "Sunlight (AM1.5G) offers 44.4 mA/cm² above the band gap of 1.09 eV, of which a film 500 nm thick on a mirror, with no reflection at its front, absorbs 28.9 by direct transitions. With only the radiative loss of a perfect absorber with that gap, a film's efficiency would be 21.0%.", "Without the coupling, by the same functional and shift, absorption would reach 1 per μm at 1.84 eV, which is 0.47 eV above its band gap of 1.37 eV; the spread between polarisations would be 0.17 eV; at 589 nm the absorption would be 8.4 per μm and the index 4.11; a film's efficiency would be 19.6%.", "The remaining notes are on the crystal's structure and ground state.", "The crystal lies 10 meV per atom above another structure of this formula, one from OQMD in space group P2_1/m."]}, "run_times": {"this_property": ["r²SCAN single point, 2 runs (8 atoms): 15 s (36 k-points) and 46 s (144 k-points) on 4 vCPUs (Intel Xeon).", "r²SCAN single point with band energies, 3 runs (8 atoms, 36 k-points): from 16 s (bands at 12 k-points) to 59 s (bands at 59 k-points) on 4 vCPUs (Intel Xeon), summing to 98 s.", "HSE06 single point with band energies (8 atoms, 60 k-points, bands at 5 k-points): 52 s on 16 vCPUs (Intel Xeon).", "r²SCAN+SOC single point with band energies (8 atoms, 36 k-points, with a search for the band edges over many further k-points): 60 s on 16 vCPUs (Intel Xeon).", "r²SCAN+SOC single point with independent-particle optics (8 atoms, 105 k-points, 2,835-point k-mesh for the optics, 214 bands): 9.6 min on 16 vCPUs (Intel Xeon).", "r²SCAN single point with independent-particle optics (8 atoms, 105 k-points, 2,835-point k-mesh for the optics, 107 bands): 2.2 min on 16 vCPUs (Intel Xeon).", "r²SCAN single point with independent-particle optics (8 atoms, 75 k-points, 107 bands, k·p interpolation between the k-points): 77 s on 4 vCPUs (Intel Xeon).", "Together these used 3.9 vCPU-hours."]}}